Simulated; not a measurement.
{"series": "The residual resistivity of NiAl (CsCl type) with Ge on sites of Al", "what_changes": "their number", "about": "These values are gathered from the members' own records, and the series may have further members that aren't given here. A pair of members is compared in the methods that have both. The methods disagree on it if two put it in opposite orders, each by more than any stated margin, and it's otherwise too close to tell if one is within that margin. Signs are counted likewise. A percentage is null where the mean size is within the margin. Agreement between methods doesn't show that they're right.", "quantities": [{"quantity": "the residual resistivity, in µΩ·cm", "methods_and_checks": ["The Kubo–Greenwood formula on plane-wave DFT in VASP, with our own extrapolation from an added scattering rate η to none, in three random supercells of about 200 sites, with their atoms at rest after relaxations by a learned potential and then PBEsol. The cells' scatter leaves a value unsure by several per cent or more, in all the methods alike, so close members' order is unsure. We didn't calculate whether a crystal would hold so much disorder. We compared about 680 of our results with about 3 defects for each 100 sites, in PBEsol, with the dilute limit by another method and program, which they needn't match exactly. In hosts with ample carriers, about 530 defects with no spin gave a median of 0.99 times that limit, with four fifths between 0.78 and 1.22 times, and all between 0.3 and 2.5. Another 70 weak scatterers, whose limit is under 5 µΩ·cm, gave 0.8 to 2.3 times, and 34 that were run with spin 0.2 to 1.9. In semimetals and other hosts with few carriers, 46 gave 0.1 to 3.3 times. That leaves out the cases that we call unresolved and ten whose guests lay in another place, and no larger amount was compared. The functionals share these errors, so their spread is no bound on them. This method narrowly passed its lab check on crystals. r²SCAN (or PBEsol, for three with moments) was off by a factor of 1.32 on average, where our limit for passing is 1.35, against the measured residual resistivities of 21 crystals with 2 to 26% of vacancies or solutes. It gave 0.6 to 1.3 times the measured value, but 3.5 times for one nitride whose perfect crystal is unstable. It put in the right order all ten pairs that differ only in amount, and whose measured values differ by over 20%. None had interstitials or exchanged atoms, and none was of NiAl, TiN, Ru, Mo, Rh or Ir."], "members": [{"member": "6.1 for each 100 of all its sites, which is 12% of its Al sites", "note": "The perfect crystal should give zero, but gives 0.32 µΩ·cm in PBEsol, as the fit can take low transitions between a crystal's own bands for scattering. This value may be too high by about as much.", "r²SCAN": 3.5, "PBEsol": 3.4, "LDA": 3.5}, {"member": "11.8 for each 100 of all its sites, which is 24% of its Al sites", "r²SCAN": 6.5, "PBEsol": 6.6, "LDA": 6.9}, {"member": "25.0 for each 100 of all its sites, which is 50% of its Al sites", "r²SCAN": 16.3, "PBEsol": 17.6, "LDA": 18.2}], "agreement": {"margin": 2.0, "all methods": {"on_each_member's_sign": {"agree": 3, "disagree": 0}, "on_each_pair's_order": {"agree": 3, "disagree": 0}}, "PBEsol against r²SCAN": {"on_each_member's_sign": {"agree": 3, "disagree": 0}, "on_each_pair's_order": {"agree": 3, "disagree": 0}, "mean_difference": 0.433, "mean_absolute_difference_as_percent_of_the_mean_size": 5.7, "mean_absolute_difference_in_changes_between_members_as_percent_of_their_mean_size": 10.9}, "LDA against r²SCAN": {"on_each_member's_sign": {"agree": 3, "disagree": 0}, "on_each_pair's_order": {"agree": 3, "disagree": 0}, "mean_difference": 0.767, "mean_absolute_difference_as_percent_of_the_mean_size": 8.7, "mean_absolute_difference_in_changes_between_members_as_percent_of_their_mean_size": 14.8}}}]}